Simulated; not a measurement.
{"formula": "RhH", "space_group": "Fm-3m", "property": "optical response and colour of a metal", "method": {"name": "r²SCAN", "program": "dft", "known_error": "In our tests on 21 metals, its reflectance near 633 nm missed the measured one by 4 percentage points in the median, but by 19 to 28 in copper, TiN and AuAl₂, and in an earlier test by 38 in VN."}, "notes": ["The spectrum is that of independent particles, without local fields or spin–orbit coupling. The free electrons' damping isn't calculated, but taken as 0.1 eV. The transitions between bands are smeared by 0.1 eV, and their lifetimes, which would smooth peaks and dips, are left out.", "A reflectance is a flat surface's at normal incidence, and the colour is that of its mirror reflection in daylight. They and ε are means over polarisations. The film is free-standing and has that mean ε, and the sunlight is AM1.5G. The sphere is far smaller than the wavelength, and a value for a range is a mean over photon energy. The dip is the lowest clear local minimum from 390 to 750 nm, and its place is only rough.", "These are the figures of the magnetic order that is given, and can change much with that order. The plasma energy and colour can be far off if the moments are false.", "The lowest plasmon is taken as the first energy at which ε₁ rises through zero with an ε₂ under 2, or under 5 if that zero is sharp. The strongest peak of energy loss can lie far higher. Over 8 eV ε₁ often grazes zero, so the plasmon can be many eV wide, and another zero could have counted. Its energy hasn't been tested against measurement.", "The remaining notes are on the crystal's structure and ground state.", "r²SCAN can give a metal moments that are too large, or that the real one lacks, and can choose the wrong order."], "caution": "The crystal's structure or ground state is in some doubt; see the notes after the results.", "structure": {"cell": {"a": 4.02}, "sites": [["Rh", "4a", 0, 0, 0], ["H", "4b", 0.5, 0.5, 0.5]], "relaxed_in": "r²SCAN", "starting_structure": "a calculated one from the Materials Project"}, "values": {"unscreened_plasma_energy_of_free_electrons_eV": 7.19, "lowest_plasmon_eV": 16.87, "interband_onset_eV": null, "reflectance_percent": {"450 nm": 49, "550 nm": 67, "633 nm": 68, "650 nm": 68}, "permittivity_at_633_nm": {"ε1": -13, "ε2": 20}, "dip_in_reflectance": {"wavelength_nm": 430, "reflectance_percent": 46}, "interband_ε2": {"0.5 eV": 43, "0.75 eV": 34, "1 eV": 29, "1.25 eV": 24, "1.5 eV": 22, "2 eV": 18, "3 eV": 12, "5 eV": 4.2}, "plasmonic_quality_−ε1/ε2_at_633_nm": 0.65, "colour_CIELAB": {"L*": 85, "a*": -3, "b*": 15, "C*": 15}, "sunlight_absorbed_by_an_opaque_piece_percent": 30, "daylight_through_a_10_nm_film_percent": 28, "absorption_of_a_small_sphere_in_water_um2_per_um3": {"400 to 700 nm": 20, "700 to 1350 nm": 4.1}, "mean_interband_ε2_from_800_to_2500_nm": 29}, "ground_state": {"method": "r²SCAN", "program": "dft", "energy_above_hull_meV_per_atom": 73, "magnetic_order": "ferromagnetic"}, "notes_on_the_results": {"notes": ["The mean ε₁ first rises through zero at 5.62 eV, but with an ε₂ of 2.6 that is too damped to count as a plasmon. With such a loss a zero counts only if its width is under a fifth of its energy, and this one's width is 1.34 eV. The lowest zero that is sharp, or has little loss, is the plasmon at 16.87 eV.", "Up to 8 eV, the mean ε₂ of the transitions between bands has a local peak of 13 at 3.1 eV. It is already over 1 at 0.3 eV, the lowest energy that is looked at, so no onset is given. A clear window, in which it stays under 1 just above the plasmon, is looked for only where the plasmon lies under 5 eV.", "Between 0.5 and 5 eV, a small sphere of it in water absorbs with its most prominent peak at 2.73 eV, where its cross-section for each volume is 31 μm² per μm³ and ε is −3.1 + 9.5i. By 5 eV that cross-section has risen further, to 111. The sphere's plasmon needs ε₁ near −3.5 and a small ε₂.", "The remaining notes are on the crystal's structure and ground state.", "The ground state leaves out spin–orbit coupling, which is strong on Rh, and can change or remove the moments, and with them the order and any gap."]}, "run_times": {"this_property": ["r²SCAN single point with independent-particle optics (2 atoms, 23×23×23 k-mesh, 12 empty bands, spin-polarised): 3.5 min on 4 vCPUs (AMD EPYC)."]}}